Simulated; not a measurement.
{"formula": "KZrVO5", "space_group": "C2/c", "property": "spin–orbit splittings at the band edges", "method": {"name": "r²SCAN with spin–orbit coupling", "program": "dft", "known_error": "In our tests on 11 semiconductors with no atom heavier than tellurium, r²SCAN's split-off energies were typically 5% under the measured ones (in Carrier and Wei, arXiv:cond-mat/0403409), while its gaps are usually too narrow, and its spin splittings have had only one test against measurement (Sakano et al., arXiv:1205.3005)."}, "notes": ["The bands, and so the gap, were made self-consistent with spin–orbit coupling, with no atom moved.", "The crystal has an inversion, which with time reversal keeps every level twofold, so no band's spins are split.", "Coordinates of k are in the reciprocal axes of the conventional cell.", "The remaining notes are on the crystal's structure and ground state.", "In a chromate or an alkali metal's vanadate, the gap in r²SCAN can be too wide, as four were by 15 to 23% in our tests."], "structure": {"cell": {"a": 7.23, "b": 9.51, "c": 7.654, "beta": 114.67}, "sites": [["K", "4e", 0, 0.3297, 0.25], ["Zr", "4a", 0, 0, 0], ["V", "4e", 0, 0.6851, 0.25], ["O", "4e", 0, 0.062, 0.25], ["O", "8f", 0.0859, 0.2089, 0.6172], ["O", "8f", 0.1905, 0.4228, 0.8975]], "relaxed_in": "r²SCAN", "starting_structure": "a calculated one from the Alexandria database"}, "values": {"r²SCAN_gap_without_the_coupling_eV": 2.81, "r²SCAN_gap_with_the_coupling_eV": 2.81, "valence_top_at": "zone-boundary point k = (0, 1, 0)", "conduction_bottom_at": "zone-boundary point k = (0, 1, 0)", "valence_spin_splitting_meV": 0, "valence_spin_splitting_coefficient_α_eV_Å": 0, "conduction_spin_splitting_meV": 0, "conduction_spin_splitting_coefficient_α_eV_Å": 0}, "ground_state": {"method": "r²SCAN", "program": "dft", "energy_above_hull_meV_per_atom": 28, "magnetic_order": "none"}, "notes_on_the_results": {"notes": ["Without the coupling, neither edge is a threefold level that lies clear of the other bands, so no split-off energy is given."]}, "run_times": {"this_property": ["r²SCAN+SOC single point with band energies (16 atoms, 45 k-points, with a search for the band edges over many further k-points): 20 s on 16 vCPUs (Intel Xeon)."]}}